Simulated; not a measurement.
{"formula": "TlRuF6", "space_group": "R-3m", "property": "effective masses", "method": {"name": "r²SCAN without spin–orbit coupling or phonons, as the bare bands' conductivity masses, averaged over each edge's carriers at 300 K", "program": "The DFT code and BoltzTraP2 26.3.1"}, "notes": ["A carrier's mass is the harmonic mean over directions.", "The distance to the next band is the least at one k-point, among the states within 0.1 eV of the edge.", "Spin–orbit coupling on its heavy atoms can change the masses markedly.", "The moments are held in their order, which a real crystal may have lost at 300 K. Another order, even of nearly the same energy, can halve or double a heavy mass.", "The remaining notes are on the crystal's structure and ground state.", "The magnetic orders were compared without spin–orbit coupling, which is strong on Ru, and can change which is lowest.", "r²SCAN can choose the wrong magnetic order, or give one to a crystal that really has none."], "caution": "Some of these results are doubtful; see the notes after them.", "structure": {"cell": {"a": 7.681, "c": 7.56}, "sites": [["Tl", "3a", 0, 0, 0], ["Ru", "3b", 0, 0, 0.5], ["F", "18h", 0.1134, 0.8866, 0.646]], "relaxed_in": "r²SCAN", "starting_structure": "a calculated one from the Alexandria database"}, "values": {"electron_mass_mₑ": 23, "electron_masses_by_direction_mₑ": {"in the ab plane": 34, "along c": 14}, "electron_density_of_states_mass_mₑ": 23, "effective_density_of_conduction_states_at_300_K_per_cm3": 2.8e+21, "distance_to_the_next_conduction_band_of_its_spin_eV": 0.0, "hole_mass_mₑ": 2.1, "hole_masses_by_direction_mₑ": {"in the ab plane": 2.6, "along c": 1.6}, "hole_density_of_states_mass_mₑ": 2.1, "effective_density_of_valence_states_at_300_K_per_cm3": 7.5e+19, "distance_to_the_next_valence_band_of_its_spin_eV": 0.47}, "ground_state": {"method": "r²SCAN", "program": "dft", "energy_above_hull_meV_per_atom": 0, "magnetic_order": "antiferromagnetic"}, "notes_on_the_results": {"notes": ["The magnetic cell is twice as large as the crystal's primitive cell. That folds the bands, so the next band can be the same one, brought from another wavevector.", "The remaining notes are on the crystal's structure and ground state.", "The crystal's relaxation began in space group C2/m with 8 atoms in the primitive cell, and ended within 0.03 Å of the higher symmetry of space group R-3m.", "Without a U, the gap in r²SCAN of a compound with moments on an open d shell can be several times too narrow."], "on_the_method": {"known_error": "We have no test on magnets or on bands as narrow as its electrons', whose masses depend strongly on the functional, and whose real carriers often hop as small polarons."}}, "run_times": {"this_property": ["r²SCAN single point with band energies, 6 runs (16 atoms, 180 k-points, spin-polarised): from 7 s (bands at 1 k-point) to 2.4 min (bands at 296 k-points) on 16 vCPUs, summing to 5.1 min.", "BoltzTraP2, band interpolation and Boltzmann transport (16 atoms, 10 bands, 402 irreducible k-points): 7 s on 4 vCPUs (AMD EPYC).", "Together these used 82 vCPU-minutes."]}}